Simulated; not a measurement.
{"series": "Ni(tmeda)Cl2* + Al(C2H5)2* → Ni(tmeda)Cl* + Al(C2H5)2Cl* (tmeda is tetramethylethylenediamine, C6H16N2), on the clean faces of conductors", "what_changes": "the face", "about": "These values are gathered from the members' own records, and the series may have further members that aren't given here. A pair of members is compared in the methods that have both. The methods disagree on it if two put it in opposite orders, each by more than any stated margin, and it's otherwise too close to tell if one is within that margin. Signs are counted likewise. A percentage is null where the mean size is within the margin. Agreement between methods doesn't show that they're right.", "quantities": [{"quantity": "the reaction's energy, in eV", "methods_and_checks": ["Plane-wave PAW DFT. rev-vdW-DF2 made the structures and vibrations, from starts that learned potentials proposed, and r²SCAN+rVV10, optB88-vdW and RPBE are single points on those structures. optB88-vdW is close kin to rev-vdW-DF2, so their agreement shows little, and RPBE has no dispersion, so it binds large fragments too weakly. A star marks what is adsorbed. Each fragment is alone in its cell on a clean face, where a film that grows is crowded and rough. Energies are electronic, with no zero-point energy unless they say so. Against 9 binding energies of H, O and small molecules on Ru, Rh and Ir, derived from measurements, the mean absolute error was 0.33 eV (29% of the mean size) in rev-vdW-DF2, 0.49 (43%) in r²SCAN+rVV10, 0.33 (29%) in optB88-vdW and 0.29 (25%) in RPBE. In rev-vdW-DF2, all of them were too strong. RPBE's error is mostly that of NH₃ and two alkanes, which it binds too weakly or not at all. In rev-vdW-DF2, 7 differences between them of over 0.2 eV (0.61 on average) were 25% off, and 100% had the right sign. So rev-vdW-DF2 missed our pass mark (0.2 eV and 25%, with differences under 50% off and 85% right in sign). Trends between faces are barely tested. No measured case had a halogen, a precursor or a large ligand, or was on Mo or a compound. In all 26 whole reactions that were checked against tabulated enthalpies (of metal halides, carbonyls and RuO₄), all four methods put the way from the gaseous precursor to the film too far uphill, by a mean 1.6 to 1.9 eV a molecule (47% to 57% of the mean size). Their spread doesn't show this error, and how it's shared among the steps is unknown."], "members": [{"member": "NiAl(100)", "rev-vdW-DF2": -0.07, "r²SCAN+rVV10": 0.0, "optB88-vdW": -0.09, "RPBE": -0.09}, {"member": "NiAl(110)", "note": "Ni(tmeda)Cl2* is taken as it lands from the gas, with no full bond from its Ni to the slab. A form with one may be much lower, and may be the one in which it lands on another face.", "rev-vdW-DF2": -1.14, "r²SCAN+rVV10": -0.75, "optB88-vdW": -1.14, "RPBE": -0.8}, {"member": "Ni₂Al₃(10-11)", "rev-vdW-DF2": -0.45, "r²SCAN+rVV10": -0.32, "optB88-vdW": -0.54, "RPBE": -0.68}], "agreement": {"margin": 0.05, "all methods but RPBE": {"on_each_member's_sign": {"agree": 2, "disagree": 0, "too_close_to_tell": 1}, "on_each_pair's_order": {"agree": 3, "disagree": 0}}, "all methods": {"on_each_member's_sign": {"agree": 2, "disagree": 0, "too_close_to_tell": 1}, "on_each_pair's_order": {"agree": 3, "disagree": 0}}, "r²SCAN+rVV10 against rev-vdW-DF2": {"on_each_member's_sign": {"agree": 2, "disagree": 0, "too_close_to_tell": 1}, "on_each_pair's_order": {"agree": 3, "disagree": 0}, "mean_difference": 0.197, "mean_absolute_difference_as_percent_of_the_mean_size": 35.5, "mean_absolute_difference_in_changes_between_members_as_percent_of_their_mean_size": 29.9}, "optB88-vdW against rev-vdW-DF2": {"on_each_member's_sign": {"agree": 3, "disagree": 0}, "on_each_pair's_order": {"agree": 3, "disagree": 0}, "mean_difference": -0.0367, "mean_absolute_difference_as_percent_of_the_mean_size": 6.6, "mean_absolute_difference_in_changes_between_members_as_percent_of_their_mean_size": 8.4}, "RPBE against rev-vdW-DF2": {"on_each_member's_sign": {"agree": 3, "disagree": 0}, "on_each_pair's_order": {"agree": 3, "disagree": 0}, "mean_difference": 0.03, "mean_absolute_difference_as_percent_of_the_mean_size": 35.5, "mean_absolute_difference_in_changes_between_members_as_percent_of_their_mean_size": 53.3}}}, {"quantity": "the barrier, as the rise from the reactants to the highest of them, the top and the products, in eV", "methods_and_checks": ["Plane-wave PAW DFT. rev-vdW-DF2 made the structures and vibrations, from starts that learned potentials proposed, and r²SCAN+rVV10, optB88-vdW and RPBE are single points on those structures. optB88-vdW is close kin to rev-vdW-DF2, so their agreement shows little, and RPBE has no dispersion, so it binds large fragments too weakly. A star marks what is adsorbed. Each fragment is alone in its cell on a clean face, where a film that grows is crowded and rough. Energies are electronic, with no zero-point energy unless they say so. Against 15 barriers of small molecules on Ru, Rh, Ir and NiAl, derived from measurements (three are those of functionals that match molecular beams, one of them RPBE), the mean absolute error was 0.41 eV (46% of the mean size) in rev-vdW-DF2, 0.50 (55%) in r²SCAN+rVV10, 0.35 (39%) in optB88-vdW and 0.16 (18%) in RPBE. On average rev-vdW-DF2 put the 7 from the gas 0.56 eV (77%) too low, the 5 splittings on the surface 0.29 eV (31%) too low and the 3 recombinations 0.28 eV (22%) too high. In rev-vdW-DF2, 29 differences between them of over 0.2 eV (0.87 on average) were 58% off, and 86% had the right sign. So rev-vdW-DF2 missed our pass mark (0.2 eV and 25%, with differences under 50% off and 85% right in sign). RPBE met it. Trends between faces are barely tested. No measured case had a halogen, a precursor or a large ligand, or was on Mo or a silicide. In all 26 whole reactions that were checked against tabulated enthalpies (of metal halides, carbonyls and RuO₄), all four methods put the way from the gaseous precursor to the film too far uphill, by a mean 1.6 to 1.9 eV a molecule (47% to 57% of the mean size). Their spread doesn't show this error, and how it's shared among the steps is unknown."], "members": [{"member": "NiAl(100)", "note": "Further bonds part past its top.", "rev-vdW-DF2": 0.3, "r²SCAN+rVV10": 0.4, "optB88-vdW": 0.28, "RPBE": 0.52}, {"member": "NiAl(110)", "note": "Further bonds part past its top. Ni(tmeda)Cl2* is taken as it lands from the gas, with no full bond from its Ni to the slab. A form with one may be much lower, and may be the one in which it lands on another face.", "r²SCAN+rVV10": 0.28, "optB88-vdW": 0.11, "RPBE": 0.51}, {"member": "Ni₂Al₃(10-11)", "rev-vdW-DF2": 0.64, "r²SCAN+rVV10": 0.7, "optB88-vdW": 0.64, "RPBE": 0.88}]}]}